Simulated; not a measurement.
{"formula": "C8H11ClN4S", "space_group": "P-1", "property": "relaxed structure and formation energy", "method": {"name": "r²SCAN+rVV10", "program": "dft", "known_error": "On molecular and organic crystals with hydrogen in our tests, none with a Hubbard U, it put 14 formation energies 0.1 eV per atom below their measured enthalpies, and made volumes 5% too small, on average. Its competing phases and elements may have used any of our builds. Put on one zero, their energies agreed within 0.13 meV per atom in nine of ten, but about one magnetic run in fifty ended in another state."}, "notes": ["The hull is built from a list of measured and predicted phases of these elements, in the same method. Most of those were relaxed by a learned potential and then loosely by DFT, which in a few left the potential's cell as it was.", "The formation energy leaves out zero-point energy, which matters with so much hydrogen.", "The cohesive energy is relative to free atoms, and not to free molecules.", "An organic compound can lie far above the hull and still keep, since its bonds change only over high barriers.", "The groups are judged by their atoms' distances, and leave out bonds to metals.", "A label such as C1 counts that element's sites, in the structure's order.", "The formation energy is relative to graphite, H₂ molecules, N₂ molecules, orthorhombic S₈ and Cl₂ molecules.", "Our list of phases has no other structure of this formula, so none was compared.", "In a crystal of molecules, the gap in r²SCAN+rVV10 was typically 35 to 45% narrower than by G₀W₀ in our tests."], "values": {"formation_energy_eV_per_atom": -0.078, "energy_above_hull_meV_per_atom": 242, "cohesive_energy_eV_per_atom": 4.52, "band_gap_eV": 3.09, "gap_is_direct": false, "least_direct_gap_eV": 3.16, "density_g_per_cm3": 1.54, "volume_Å3_per_atom": 9.93, "magnetic_order": "none", "covalent_groups_of_non_metals_per_formula_unit": {"C8H11ClN4S": 1}, "dimensions_of_bonding": 0, "is_polar": false, "nearest_neighbours_Å": {"C–H": 1.08, "C–N": 1.31, "C–Cl": 1.75, "C–S": 1.75}, "neighbours": {"C1 and C8": "3 H at 1.09 Å and 1 N at 1.45 Å", "C2": "2 N at 1.35 and 1.36 Å and 1 C at 1.41 Å", "C3": "1 H at 1.08 Å and 2 C at 1.37 and 1.41 Å (C–C–C 115°)", "C4": "1 H at 1.09 Å and 2 N at 1.31 and 1.33 Å (N–C–N 123°)", "C5": "1 N at 1.32 Å, 1 C at 1.37 Å (N–C–C 126°) and 1 Cl at 1.75 Å", "C6": "3 H at 1.09 Å and 1 S at 1.80 Å", "C7": "2 N at 1.32 and 1.35 Å (127° apart) and 1 S at 1.75 Å", "H1, H2, H3, H4, H5, H6, H7, H8, H9, H10 and H11": "1 C at 1.08 to 1.09 Å", "N1, N3 and N4": "2 C at 1.31 to 1.36 Å (114 to 117° apart)", "N2": "3 C (1 at 1.33 and 2 at 1.45 Å)", "S": "2 C at 1.75 and 1.80 Å (103° apart)", "Cl": "1 C at 1.75 Å"}, "lowest_mixture_of_other_formulas": [{"formula": "C", "share_of_atoms": 0.287}, {"formula": "(NH4)2S", "space_group": "Fm-3m", "share_of_atoms": 0.257, "formation_energy_eV_per_atom": -0.377, "structure_is_from": "OQMD"}, {"formula": "NH4Cl", "space_group": "P-43m", "share_of_atoms": 0.24, "formation_energy_eV_per_atom": -0.706, "structure_is_from": "the Materials Project"}, {"formula": "C3H6N6", "space_group": "P2_1/c", "share_of_atoms": 0.167, "formation_energy_eV_per_atom": -0.23}, {"formula": "(NH4)2S5", "space_group": "P2_1/c", "share_of_atoms": 0.05, "formation_energy_eV_per_atom": -0.3, "structure_is_from": "the Materials Project"}], "energy_above_that_mixture_meV_per_atom": 242}, "structure": {"cell": {"a": 7.35, "b": 8.519, "c": 9.609, "alpha": 111.3, "beta": 92.18, "gamma": 114.67}, "sites": [["C", "2i", 0.1098, 0.295, 0.4788], ["C", "2i", 0.225, 0.7561, 0.8895], ["C", "2i", 0.2332, 0.7473, 0.033], ["C", "2i", 0.2619, 0.6325, 0.6454], ["C", "2i", 0.2648, 0.9102, 0.1556], ["C", "2i", 0.263, 0.2168, 0.8002], ["C", "2i", 0.2652, 0.0587, 0.006], ["C", "2i", 0.3216, 0.5342, 0.3889], ["H", "2i", 0.0049, 0.222, 0.3666], ["H", "2i", 0.0254, 0.2834, 0.568], ["H", "2i", 0.114, 0.0971, 0.7345], ["H", "2i", 0.2105, 0.2293, 0.4748], ["H", "2i", 0.2022, 0.4953, 0.2936], ["H", "2i", 0.221, 0.6219, 0.0445], ["H", "2i", 0.2751, 0.3449, 0.7915], ["H", "2i", 0.3498, 0.7757, 0.6525], ["H", "2i", 0.3859, 0.1862, 0.7592], ["H", "2i", 0.4026, 0.4503, 0.3468], ["H", "2i", 0.4284, 0.6849, 0.4319], ["N", "2i", 0.1987, 0.6015, 0.7629], ["N", "2i", 0.2302, 0.4941, 0.5109], ["N", "2i", 0.241, 0.915, 0.8779], ["N", "2i", 0.2793, 0.0667, 0.1487], ["S", "2i", 0.2864, 0.2689, 0.0006], ["Cl", "2i", 0.2954, 0.9187, 0.3406]], "relaxed_in": "r²SCAN+rVV10", "before_relaxation": {"source": "a measured one from the Crystallography Open Database", "space_group": "P-1", "cell": {"a": 7.482, "b": 8.574, "c": 9.818, "alpha": 111.97, "beta": 91.66, "gamma": 114.57}, "sites": [["C", "2i", 0.1102, 0.2938, 0.4819], ["C", "2i", 0.2253, 0.7542, 0.8888], ["C", "2i", 0.2322, 0.7451, 0.0288], ["C", "2i", 0.2607, 0.6297, 0.6489], ["C", "2i", 0.264, 0.9061, 0.1506], ["C", "2i", 0.2653, 0.2176, 0.8081], ["C", "2i", 0.2664, 0.0573, 0.0067], ["C", "2i", 0.3169, 0.5339, 0.3936], ["H", "2i", 0.0186, 0.2276, 0.383], ["H", "2i", 0.0316, 0.283, 0.5591], ["H", "2i", 0.1348, 0.1086, 0.7505], ["H", "2i", 0.1998, 0.2368, 0.4817], ["H", "2i", 0.209, 0.4973, 0.3115], ["H", "2i", 0.2158, 0.6338, 0.0382], ["H", "2i", 0.2756, 0.3282, 0.7941], ["H", "2i", 0.3335, 0.7574, 0.663], ["H", "2i", 0.3738, 0.1889, 0.7725], ["H", "2i", 0.3922, 0.4623, 0.3559], ["H", "2i", 0.408, 0.6698, 0.432], ["N", "2i", 0.1968, 0.5976, 0.7617], ["N", "2i", 0.2296, 0.4927, 0.5146], ["N", "2i", 0.2411, 0.9131, 0.8787], ["N", "2i", 0.2798, 0.0655, 0.1469], ["S", "2i", 0.2867, 0.2676, 0.0042], ["Cl", "2i", 0.2919, 0.9147, 0.3311]]}}, "measured": ["Measured at 120 K: a = 7.482 Å, b = 8.574 Å, c = 9.818 Å, α = 111.97°, β = 91.66° and γ = 114.57° (Acta Crystallographica E, 2006; COD 2210364). The relaxed volume is 4.2% smaller. In the measured cell, the relaxed fractional coordinates put every atom but H within 0.09 Å of its measured place, and every H within 0.22 Å. A measured place of H is often rough, above all where it was found with X-rays, which hardly see H and put it too near the atom that it is bonded to."], "notes_on_the_results": {"notes": ["DFT reaches this structure both by itself and after a learned potential has taken the relaxation's first steps. No distortion of lower symmetry was looked for, except any that an order of spins or orbitals brings, so the crystal may be unstable against one.", "The strongest bonds, judged by their lengths, form separate C₈H₁₁N₄SCl groups, and the shortest contact between those is H–H at 2.27 Å. Between atoms other than H it is C–N at 3.23 Å.", "No moments survive from a start with parallel spins.", "The band gap is indirect, from Γ to a point near k = (0.44, −0.31, 0.09). The least direct gap lies at Γ. Here k is in the reciprocal axes of the conventional cell."]}, "run_times": {"relaxation_and_ground_state": ["The learned potential PET-MAD, first guess at the structure, which DFT may not use (50 atoms): 47 s on 4 vCPUs (AMD EPYC).", "r²SCAN+rVV10 single point, 2 runs (50 atoms, 3×3×3 k-mesh, spin-polarised): 13 to 14 s each on 16 vCPUs (AMD EPYC).", "r²SCAN+rVV10 relaxation, 4 runs (50 atoms): from 11 s (3×3×3 k-mesh, 2 steps) to 36 s (3×3×3 k-mesh, 15 steps) on 16 vCPUs (AMD EPYC), summing to 88 s.", "r²SCAN+rVV10 single point with band energies, 3 runs (50 atoms, 3×3×3 k-mesh): from 10 s (bands at 22 k-points) to 22 s (bands at 107 k-points) on 16 vCPUs (AMD EPYC), summing to 43 s.", "Together these used 45 vCPU-minutes."]}}